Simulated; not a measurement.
{"what": "The passage of one Sc atom through monolayer 1H-MoSe₂ with a vacancy of one Mo and three of its Se neighbours (cut from the upper face).", "series": ["Metals through monolayer 1H-MoSe₂ with a vacancy of one Mo and three of its Se neighbours (cut from the upper face) (the metal changes)", "Sc through openings in monolayer 1H-MoSe₂ (the opening changes)"], "method": "Plane-wave PAW DFT in our DFT code, with a smooth cutoff about 450 eV, Gaussian smearing of 0.01 eV, a dipole correction and a search for lower electronic states at each minimum and top. Structures, and every value that names no other method, are from r²SCAN+rVV10 on Γ alone, at its own lattice constant. The values of HSE06+rVV10, rev-vdW-DF2, RPBE are single points at those structures, and not their own minima or saddles. HSE06's rVV10 has our DFT code's own fitted damping. RPBE has no dispersion. Each value under energies includes the change that r²SCAN+rVV10 gave on a Γ-centred 3×3 k-mesh. The periodic cell is neutral, with one guest, and the sheet free-standing, with no substrate, metal film or field. Energies are static, with no zero-point or thermal terms, and with collinear spin and no spin–orbit coupling.", "search": "The learned potential PET-MAD-S 1.6 proposed the structures: it dropped the atom on up to ten spots of each face (or of one, where they're alike) and put it at 16 random places in the sheet, all within 2.5 Å of the defect's middle, and relaxed 11 ways through, of which 1 had its minima relaxed in DFT. The minima and tops given here were then relaxed in r²SCAN+rVV10, with every atom free and the cell fixed, the tops by a climbing elastic band. The atom was also dropped into the widest channel, and straight over the potential's best landing, in r²SCAN+rVV10 itself. The path is the lowest over all those hops, which may be joined through copies by symmetry. Hops that looked far lower than the highest weren't climbed. No path was tried on which the atom stays behind in place of one of the sheet's, so a lower route may exist. Bands were split at their relaxed dips, which then count as stops.", "lab_check": "The barriers are unchecked, as we found no measured one for a metal's passage through a known opening. Against related measurements, mostly on supported sheets or bulk crystals, r²SCAN+rVV10 missed two of our marks. Taking a top under the free atom's energy plus 0.3 eV as passable, it gave 4 of 5 reported outcomes (3 of them inferred with DFT's help), but not the only one that was blocked, Au at bilayer silica. For K on graphene it gave a binding 46% (0.46 eV) stronger, and a height just over 7% lower, than those on graphite, against marks of 25% and 7%. It met our marks on 6 bond lengths in graphene's holes (1.2% off on average; 4 are EXAFS fits of N-doped carbon powders) and on adatoms' sites and magnetism (5 of 6 right, but not Co's site).", "known_errors": "The search can miss a lower path or minimum. A second one, with other random starts and twice the effort, moved 5 of 58 random cases' barriers by over 0.1 eV: one down by 0.4 eV (53%), and four up by 8 to 14%. Another learned potential led DFT to a barrier over 0.1 eV lower in 2 of 27 (by 4 to 5%), and to such a deeper minimum in 1 of 28 (by 7% of its binding). Cells about twice as large moved 10 barriers by 0.05 eV on average (1.5% of their mean, but 45% of the smallest), and their binding energies by up to 7%, though the cases that depend most on the k-mesh weren't among them. In 4 cases VASP, on the same structures, differed by up to 0.02 eV in the barrier (at most 8%) and up to 0.13 eV in the binding energy (29% of that one).", "definitions": "A minimum counts if the guest has pulled none of the sheet's atoms from its place and lies within 3.3 Å of the defect's axis, or else only where no other was found. A landing is the lowest such one that an atom dropped from that side relaxed into, which can lie within the sheet, or at which the proposed paths stopped at over 2.2 Å from the middle on that side, if the way from there has the same top. A barrier is the path's top over that landing, so it leaves out the energy to get away again afterwards. The binding energy is the free atom's and the empty sheet's, less that of the deepest minimum that counts, which needn't lie on the path. A height is over the sheet's middle plane, as that lies about the atom. The solid metal is hcp Sc.", "empty_sheet": {"cell": "Mo26Se51", "unstrained_lattice_constant_A": 3.304, "faces_are_alike": false, "widest_straight_channel_radius_to_the_nuclei_A": 1.8, "cell_moment_muB": {"r²SCAN+rVV10": 0.0, "HSE06+rVV10": 0.0, "rev-vdW-DF2": 0.0, "RPBE": 0.0}, "highest_filled_and_lowest_empty_level_from_the_upper_vacuum_eV": {"r²SCAN+rVV10": [-5.38, -4.5], "HSE06+rVV10": [-5.7, -4.41]}, "about": "This is the lowest form that was found from starts near the plain cut. One whose atoms have hopped to other sites could be lower.", "largest_move_as_the_opening_relaxed_A": 2.61, "rebuilt": "Its lowest form that was found, which is used here, has moved one Se from a height of -1.7 to 0.9 Å."}, "free_atom_moment_muB": {"r²SCAN+rVV10": 1.0, "HSE06+rVV10": 1.0, "rev-vdW-DF2": 1.0, "RPBE": 1.0}, "outcome": "In r²SCAN+rVV10 the opening holds the atom 4.4 eV more tightly than the perfect sheet does, so getting away costs more than passing.", "energies": {"barrier_from_above_eV": {"r²SCAN+rVV10": 0.39, "HSE06+rVV10": 0.39, "rev-vdW-DF2": 0.37, "RPBE": 0.33}, "barrier_from_below_eV": {"r²SCAN+rVV10": 0.14, "HSE06+rVV10": 0.13, "rev-vdW-DF2": 0.13, "RPBE": 0.13}, "binding_energy_eV": {"r²SCAN+rVV10": 6.44, "HSE06+rVV10": 6.38, "rev-vdW-DF2": 6.18, "RPBE": 5.6}, "top_over_the_free_atom_eV": {"r²SCAN+rVV10": -6.05, "HSE06+rVV10": -5.99, "rev-vdW-DF2": -5.81, "RPBE": -5.26}, "deepest_minimum_over_the_solid_metal_eV": {"r²SCAN+rVV10": -2.24}, "top_over_the_solid_metal_eV": {"r²SCAN+rVV10": -1.85}, "deepest_minimum_over_an_adatom_on_the_perfect_sheet_eV": {"r²SCAN+rVV10": -4.43, "HSE06+rVV10": -4.77, "rev-vdW-DF2": -4.3, "RPBE": -4.3}, "top_over_an_adatom_on_the_perfect_sheet_eV": {"r²SCAN+rVV10": -4.04, "HSE06+rVV10": -4.38, "rev-vdW-DF2": -3.93, "RPBE": -3.96}}, "agreement": {"barrier_from_above": "The 4 functionals span 0.06 eV (15% of r²SCAN+rVV10's value), and agree on the sign.", "binding_energy": "The 4 functionals span 0.84 eV (13% of r²SCAN+rVV10's value), and agree on the sign.", "top_over_the_free_atom": "The 4 functionals span 0.79 eV (13% of r²SCAN+rVV10's value), and agree on the sign."}, "rates": {"about": "log₁₀ of the passages a second of an atom at the upper landing, by Arrhenius's law with an assumed, and not calculated, attempt frequency of 10¹³ per second. It leaves out getting away on the far side, and the atom's leaving by easier ways.", "at_100_C": {"r²SCAN+rVV10": 7.7, "HSE06+rVV10": 7.7, "rev-vdW-DF2": 8.0, "RPBE": 8.5, "spread_in_decades": 0.8}, "at_400_C": {"r²SCAN+rVV10": 10.1, "HSE06+rVV10": 10.1, "rev-vdW-DF2": 10.2, "RPBE": 10.5, "spread_in_decades": 0.4}}, "landing_from_above": {"height_A": 0.46, "nearest_neighbours_A": {"Se": [2.58, 2.63, 2.7, 3.0], "Mo": [2.82, 3.01, 3.25]}, "guest_hirshfeld_moment_muB": 0.15, "guest_bader_charge_e": 1.55, "largest_move_of_a_sheet_atom_A": 0.7, "cell_moment_muB": {"r²SCAN+rVV10": 1.0, "HSE06+rVV10": 1.0, "rev-vdW-DF2": 1.0, "RPBE": 1.0}, "highest_filled_and_lowest_empty_level_from_the_upper_vacuum_eV": {"r²SCAN+rVV10": [-5.3, -4.91], "HSE06+rVV10": [-5.6, -4.82]}}, "landing_from_below": {"height_A": -1.24, "nearest_neighbours_A": {"Se": [2.54, 2.54, 2.61], "Mo": [2.89, 2.94]}, "guest_hirshfeld_moment_muB": 0.02, "guest_bader_charge_e": 1.56, "largest_move_of_a_sheet_atom_A": 0.63, "cell_moment_muB": {"r²SCAN+rVV10": 1.0, "HSE06+rVV10": 1.0, "rev-vdW-DF2": 1.0, "RPBE": 1.0}, "highest_filled_and_lowest_empty_level_from_the_upper_vacuum_eV": {"r²SCAN+rVV10": [-5.35, -4.9], "HSE06+rVV10": [-5.61, -4.81]}}, "top_of_the_path": {"height_A": -0.41, "nearest_neighbours_A": {"Se": [2.55, 2.55, 2.57], "Mo": [2.96, 3.15, 3.2, 3.42]}, "guest_hirshfeld_moment_muB": 0.17, "guest_bader_charge_e": 1.58, "largest_move_of_a_sheet_atom_A": 0.9, "cell_moment_muB": {"r²SCAN+rVV10": 1.0, "HSE06+rVV10": 1.0, "rev-vdW-DF2": 1.0, "RPBE": 1.0}, "highest_filled_and_lowest_empty_level_from_the_upper_vacuum_eV": {"r²SCAN+rVV10": [-5.41, -5.06], "HSE06+rVV10": [-5.76, -4.93]}, "energy_of_bending_the_sheet_alone_eV": 1.47}, "path": {"about": "From above to below, in r²SCAN+rVV10, without the finer mesh. Energies count from the landing from above, and the images' include the smearing's entropy.", "steps": [{"minimum_eV": 0.0, "height_A": 0.46, "nearest_neighbours_A": {"Se": [2.58, 2.63, 2.7, 3.0], "Mo": [2.82, 3.01, 3.25]}}, {"hop": "climbed", "top_eV": 0.41, "images_height_A": [0.46, 0.08, -0.41, -0.88, -1.24], "images_eV": [0.0, 0.26, 0.42, 0.35, 0.26], "images_cell_moment_muB": [1.0, 1.0, 1.0, 1.0, 1.0]}, {"minimum_eV": 0.26, "height_A": -1.24, "nearest_neighbours_A": {"Se": [2.54, 2.54, 2.61], "Mo": [2.89, 2.94]}}], "crosses_this_far_from_the_axis_A": 0.3, "higher_paths_tops_eV": [0.84]}, "structures": {"about": "Cartesian positions in Å, from r²SCAN+rVV10, of the guest and of 24 of the sheet's atoms about its way.", "cell": [[14.866, 8.583, 0.0], [-14.866, 8.583, 0.0], [0.0, 0.0, 17.0]], "empty": ["Mo 3.38 0.04 -0.09", "Se 4.93 -0.96 1.61", "Se 4.98 -0.91 -1.74", "Se -3.30 1.85 1.64", "Se -3.29 1.95 -1.73", "Se 1.49 -0.78 -1.33", "Mo -1.69 2.83 -0.02", "Se 0.00 1.38 0.90", "Se -1.67 4.69 1.64", "Se -1.63 4.73 -1.67", "Mo 1.69 2.83 -0.02", "Se 3.30 1.85 1.64", "Se 3.29 1.95 -1.73", "Se 1.67 4.68 1.64", "Se 1.63 4.73 -1.67", "Mo -1.67 -2.89 -0.21", "Se 0.00 -3.60 1.54", "Se 0.00 -3.84 -1.81", "Mo 1.67 -2.88 -0.21", "Se 3.24 -3.75 1.56", "Se 3.32 -3.85 -1.78", "Se -3.24 -3.75 1.56", "Mo -3.38 0.04 -0.09", "Se -1.49 -0.77 -1.32"], "landing_from_above": ["Sc 0.20 -0.64 0.48", "Mo 3.34 -0.05 -0.11", "Se 4.91 -1.00 1.59", "Se 4.98 -0.93 -1.76", "Se -3.32 1.80 1.64", "Se -3.22 1.95 -1.67", "Se 1.63 -0.87 -1.71", "Mo -1.66 2.89 0.08", "Se -0.03 1.70 1.52", "Se -1.69 4.75 1.71", "Se -1.61 4.72 -1.64", "Mo 1.63 2.86 0.07", "Se 3.29 1.79 1.64", "Se 3.22 1.94 -1.67", "Se 1.67 4.73 1.71", "Se 1.60 4.71 -1.63", "Mo -1.70 -2.86 -0.22", "Se 0.02 -3.44 1.54", "Se -0.01 -3.83 -1.85", "Mo 1.72 -2.90 -0.27", "Se 3.27 -3.76 1.52", "Se 3.37 -3.87 -1.85", "Se -3.26 -3.75 1.55", "Mo -3.35 -0.03 -0.10", "Se -1.55 -0.80 -1.57"], "landing_from_below": ["Sc 0.05 0.75 -1.10", "Mo 3.31 -0.02 -0.18", "Se 4.87 -0.95 1.56", "Se 5.00 -0.92 -1.77", "Se -3.27 1.80 1.59", "Se -3.20 1.97 -1.73", "Se 1.74 -0.98 -1.86", "Mo -1.62 2.88 0.03", "Se 0.00 1.53 1.39", "Se -1.66 4.72 1.72", "Se -1.60 4.76 -1.63", "Mo 1.63 2.88 0.03", "Se 3.27 1.80 1.60", "Se 3.21 1.96 -1.73", "Se 1.66 4.72 1.73", "Se 1.60 4.77 -1.63", "Mo -1.67 -2.88 -0.22", "Se 0.00 -3.59 1.50", "Se 0.00 -3.88 -1.82", "Mo 1.67 -2.88 -0.24", "Se 3.24 -3.71 1.54", "Se 3.33 -3.88 -1.79", "Se -3.24 -3.72 1.56", "Mo -3.35 -0.01 -0.18", "Se -1.70 -0.96 -1.76"], "top_of_the_path": ["Sc 0.21 0.26 -0.33", "Mo 3.34 -0.03 -0.16", "Se 4.90 -0.96 1.56", "Se 5.01 -0.91 -1.78", "Se -3.30 1.81 1.61", "Se -3.21 1.97 -1.68", "Se 1.78 -0.96 -1.93", "Mo -1.61 2.86 0.07", "Se -0.03 1.75 1.72", "Se -1.67 4.73 1.72", "Se -1.59 4.72 -1.62", "Mo 1.62 2.83 0.08", "Se 3.29 1.79 1.62", "Se 3.22 1.96 -1.69", "Se 1.67 4.72 1.73", "Se 1.60 4.70 -1.61", "Mo -1.68 -2.89 -0.24", "Se 0.01 -3.55 1.48", "Se 0.01 -3.86 -1.84", "Mo 1.67 -2.84 -0.27", "Se 3.23 -3.71 1.51", "Se 3.33 -3.87 -1.81", "Se -3.24 -3.73 1.54", "Mo -3.38 -0.02 -0.14", "Se -1.67 -0.89 -1.66"]}, "run_times": ["relaxation with r²SCAN+rVV10 in our DFT code (3 atoms): 7 s on 8 vCPUs (AMD EPYC).", "starting structures, relaxed by the learned potential PET-MAD-S 1.6 (77 atoms): 65 s on 4 vCPUs (AMD EPYC).", "r²SCAN+rVV10 relaxations in our DFT code, with searches for lower electronic states, 35 runs (77 to 78 atoms): 201 to 5,306 s each on 16 vCPUs (AMD EPYC, AMD EPYC 9755, Intel Xeon).", "a search for resting places and paths, by the learned potential PET-MAD-S 1.6 (78 atoms): 540 s on 8 vCPUs (Intel Xeon).", "r²SCAN+rVV10 climbing elastic band in our DFT code, with a search for lower electronic states at its top, 3 runs (78 atoms): 3,396 to 5,285 s each on 16 vCPUs (Intel Xeon, Intel Xeon 6975P-C).", "single points in our DFT code, with searches for lower electronic states, by r²SCAN+rVV10, rev-vdW-DF2, RPBE, 5 runs (1 to 78 atoms): 42 to 3,349 s each on 16 vCPUs (AMD EPYC, AMD EPYC 9755, Intel Xeon 6975P-C).", "HSE06+rVV10 single point in our DFT code, started from r²SCAN+rVV10's, with searches for lower electronic states, 3 runs (78 atoms): 83 to 112 s each on one H100.", "single points in our DFT code, with searches for lower electronic states, by r²SCAN+rVV10 (77 atoms): 721 s on 16 vCPUs (Intel Xeon 6975P-C).", "HSE06+rVV10 single point in our DFT code, started from r²SCAN+rVV10's, with searches for lower electronic states, 2 runs (1 to 77 atoms): 17 to 182 s each on one H200.", "r²SCAN+rVV10 relaxation of the solid metal in our DFT code (2 atoms): 19 s on 8 vCPUs (AMD EPYC)."]}